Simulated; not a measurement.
{"material": "amorphous SiO₂/largely crystalline HfO₂ with an oxide layer of 50% Ta and 50% Tl", "family": "dipole layers between amorphous silica and largely crystalline hafnia", "design": {"dopant": "Tl", "codopant": "Ta", "share": 50}, "added_cations_1e14_per_cm2": {"Ta": 3.63, "Tl": 3.63}, "method": "Learned potentials made this structure. NEP89 quenched the two films, and PET-MAD relaxed them, and then, with every mass set to 25 u, melted the middle of the stack at 5000 K, held it at 3200 K for 4.5 ps, cooled it to 1400 K in 9 ps and then to 100 K, and relaxed it. r²SCAN at 500 eV (PAW, Γ point, dipole correction) then relaxed it for up to 12 steps, towards 0.12 eV/Å. Atoms tagged 0 stayed where the potentials put them, and those tagged 2 moved as one body. The undoped stacks' and crystalline oxides' values were calculated beforehand in the DFT code, with the same PAW files. A threshold shift is the vacuum step of a blank, which is the same stack with a layer of HfO₂, less this stack's.", "check_against_measurements": "This method missed its check: for six elements, differences between mean shifts were 0.32 V off, where 0.25 was allowed and predicting no change gives 0.44. That supports a large change's direction, and not its size. The other quantities are unchecked. No measured shift was compared for Tl.", "limits": "There is no silicon channel, gate metal or fixed charge, and the layer was put at the interface by hand. The potentials have no explicit long-range electrostatics. PET-MAD's energies favour large dipoles more than r²SCAN's do, so it probably exaggerates differences between layers. The slab's free faces can set its gap. The melt's height is fixed by an assumed volume for each oxide, which the added thickness mostly repeats.", "note": "This is one small glass. Its step scatters from glass to glass by 0.6 to 1.2 V, depending on the layer, so only the mean of many is a prediction. A state's shares are as the DFT code divides it among the atoms, and another division would give other shares.", "zero_of_the_shifts": "The blank only adds HfO₂ to HfO₂, which should shift nothing, yet its vacuum step lies 0.26 ± 0.05 V from that of the stack with no layer, for an unknown cause. So the zero of these shifts is unsure by about that much, and those from the blank were mostly more negative than the measured ones.", "threshold_shift_of_all_cells_V": {"mean": -0.627, "standard_error": 0.073, "cells": 128, "mean_from_the_stack_with_no_layer": -0.362}, "r2SCAN": {"vacuum_step_hafnia_less_silica_eV": -0.623, "slab_gap_eV": 3.787, "highest_filled_state_shares": {"O": 0.71, "Si": 0.02, "Hf": 0.01, "Ta": 0.02, "Tl": 0.25}, "lowest_empty_state_shares": {"O": 0.35, "Si": 0.01, "Hf": 0.03, "Ta": 0.06, "Tl": 0.55}, "threshold_shift_V": -0.345, "largest_force_left_eV_per_angstrom": 0.101, "dopants": {"Ta": {"effective_coordination_number": 4.92, "oxygen_bond_angstrom": 1.937, "share_of_its_oxygens_on_Si": 0.17, "share_of_its_oxygens_on_Hf": 0.67}, "Tl": {"effective_coordination_number": 3.63, "oxygen_bond_angstrom": 2.659, "share_of_its_oxygens_on_Si": 0.23, "share_of_its_oxygens_on_Hf": 0.62}}, "Si_O_Si_bridges": 46, "oxygens_on_one_Si": 4, "O_O_bonds": 0}, "structure_from_the_learned_potentials": {"cell_angstrom": [10.5, 10.5, 30.0], "elements": "O O O Si O O Si O O Si Si Si O O Si Si O Si O Si O Si Si Si O O Si O Si O O O Si Si O O Si O O Si O O Si O O O O O O O O O O Si O Si Si O O Si O O O O O O O O Si O O O O Hf Hf O O O O O O O O Hf Hf O O Hf O O O Hf O O O O Hf Hf O O O O Hf O Hf O O O Hf O Hf Hf O O O O O Hf Hf Hf O O O Hf Hf O O Hf O Hf O O O Hf O Hf O O O O Hf O Hf O Ta O O Tl Ta O Ta O Tl Tl Ta O Tl O O O O O O O", "tags": "01101111001111000100001000001101110101111011110100001100111001111000101021211221222121121211111111222211122221221211122112212211122222112112221111111111111111111111", "positions_angstrom": [[9.99, 1.163, 5.606], [3.454, 3.65, 12.881], [3.208, 8.962, 13.349], [6.334, 0.602, 7.396], [10.248, 8.667, 9.581], [7.61, 3.674, 10.407], [7.489, 2.676, 11.674], [1.298, 8.029, 11.732], [8.33, 4.993, 8.098], [7.31, 4.896, 9.362], [0.986, 2.834, 9.086], [4.38, 8.896, 10.026], [7.765, 8.933, 10.73], [5.998, 2.813, 12.444], [10.016, 8.405, 7.986], [2.273, 7.023, 7.216], [2.165, 5.665, 6.318], [7.716, 7.389, 11.334], [5.89, 4.426, 8.682], [10.462, 2.546, 6.395], [2.137, 4.033, 8.387], [7.879, 7.685, 6.172], [2.339, 4.8, 12.526], [8.198, 4.75, 6.482], [9.816, 9.944, 7.486], [5.176, 10.099, 6.844], [4.969, 8.501, 7.066], [7.59, 0.715, 6.377], [4.398, 2.382, 12.461], [7.297, 6.3, 10.163], [8.616, 7.689, 7.61], [0.82, 4.363, 12.981], [10.032, 3.506, 13.646], [0.069, 7.602, 10.76], [2.608, 6.528, 8.741], [7.508, 1.1, 11.174], [9.007, 10.452, 6.16], [8.725, 3.117, 12.661], [2.58, 5.084, 10.942], [6.974, 10.277, 10.361], [2.069, 0.391, 12.005], [3.49, 7.952, 6.621], [2.782, 7.739, 12.32], [6.789, 7.261, 12.616], [0.516, 3.989, 10.033], [4.076, 1.105, 13.47], [8.546, 9.016, 5.409], [9.306, 7.227, 11.692], [6.987, 0.029, 8.761], [0.841, 7.789, 7.265], [8.214, 6.169, 5.639], [1.482, 3.083, 6.034], [3.862, 7.796, 11.098], [2.781, 0.064, 13.441], [6.249, 7.796, 6.328], [5.566, 3.624, 7.283], [1.662, 5.346, 9.638], [4.966, 2.458, 20.468], [1.74, 1.576, 9.669], [2.477, 4.132, 6.802], [10.492, 2.224, 7.978], [3.988, 1.842, 10.97], [5.455, 9.869, 10.801], [3.194, 9.987, 9.738], [2.764, 6.299, 13.125], [5.664, 2.043, 7.596], [4.088, 3.887, 6.655], [4.992, 8.235, 8.654], [2.78, 0.8, 10.601], [6.736, 4.058, 6.235], [0.401, 6.317, 9.875], [9.41, 3.754, 6.052], [3.6, 0.414, 22.577], [9.062, 0.336, 20.552], [2.187, 5.671, 23.062], [10.143, 5.606, 20.264], [2.411, 9.08, 21.014], [8.808, 2.172, 24.542], [8.81, 9.168, 24.543], [2.396, 5.791, 20.823], [1.072, 0.422, 22.777], [6.323, 3.923, 22.777], [0.75, 9.172, 24.589], [6.358, 5.743, 19.118], [10.104, 0.421, 24.169], [4.949, 5.694, 20.601], [8.41, 0.05, 18.642], [2.188, 9.171, 23.063], [7.722, 7.386, 18.902], [8.809, 5.673, 24.544], [10.463, 5.429, 17.315], [8.741, 3.959, 20.395], [8.118, 2.093, 20.973], [0.905, 0.232, 17.475], [7.66, 9.203, 20.835], [4.704, 4.424, 18.384], [3.818, 7.475, 20.438], [5.688, 2.467, 18.499], [8.851, 7.416, 22.585], [3.558, 9.169, 24.535], [8.852, 0.417, 22.586], [0.749, 2.172, 24.59], [1.187, 9.339, 19.413], [4.988, 9.155, 20.625], [1.212, 5.971, 18.873], [6.324, 0.424, 22.777], [3.598, 3.918, 22.579], [1.07, 3.921, 22.774], [4.851, 7.421, 24.164], [7.027, 3.804, 19.326], [7.44, 9.172, 23.07], [2.186, 2.172, 23.062], [10.483, 7.725, 18.773], [5.997, 2.172, 24.59], [7.651, 5.736, 20.866], [2.038, 3.955, 19.021], [10.207, 9.096, 20.815], [4.851, 0.42, 24.162], [10.104, 3.921, 24.168], [1.681, 1.858, 18.728], [9.359, 2.099, 16.556], [1.073, 7.42, 22.776], [6.324, 7.423, 22.779], [3.597, 4.025, 20.429], [4.851, 3.921, 24.163], [5.998, 5.671, 24.591], [2.462, 7.679, 18.909], [6.451, 9.104, 19.096], [6.82, 9.492, 16.943], [7.438, 2.172, 23.069], [3.556, 2.169, 24.533], [3.558, 5.672, 24.534], [0.751, 5.67, 24.589], [10.103, 7.42, 24.168], [2.502, 2.176, 20.848], [9.122, 7.384, 20.391], [3.6, 7.417, 22.578], [5.675, 0.501, 19.084], [0.34, 0.853, 19.881], [8.848, 3.92, 22.586], [7.439, 5.672, 23.071], [5.998, 9.174, 24.59], [4.101, 0.546, 20.532], [7.667, 5.024, 17.187], [3.164, 3.934, 16.984], [1.873, 0.218, 14.753], [4.231, 4.029, 15.574], [3.648, 7.78, 16.54], [0.451, 1.09, 15.8], [5.194, 7.48, 18.721], [9.246, 4.085, 16.944], [6.765, 1.872, 16.872], [6.34, 5.065, 14.458], [9.052, 7.504, 16.484], [8.001, 0.456, 16.866], [2.516, 5.697, 17.17], [6.331, 9.23, 13.766], [2.806, 0.171, 19.088], [9.424, 4.288, 14.946], [1.514, 2.687, 16.672], [0.156, 2.112, 14.155], [9.671, 3.353, 18.742], [9.387, 10.34, 15.642], [3.71, 2.233, 17.938]]}, "structure_after_r2SCAN": {"cell_angstrom": [10.5, 10.5, 30.0], "elements": "O O O Si O O Si O O Si Si Si O O Si Si O Si O Si O Si Si Si O O Si O Si O O O Si Si O O Si O O Si O O Si O O O O O O O O O O Si O Si Si O O Si O O O O O O O O Si O O O O Hf Hf O O O O O O O O Hf Hf O O Hf O O O Hf O O O O Hf Hf O O O O Hf O Hf O O O Hf O Hf Hf O O O O O Hf Hf Hf O O O Hf Hf O O Hf O Hf O O O Hf O Hf O O O O Hf O Hf O Ta O O Tl Ta O Ta O Tl Tl Ta O Tl O O O O O O O", "tags": "01101111001111000100001000001101110101111011110100001100111001111000101021211221222121121211111111222211122221221211122112212211122222112112221111111111111111111111", "positions_angstrom": [[9.99, 1.163, 5.606], [3.585, 3.583, 12.762], [3.337, 8.923, 13.211], [6.334, 0.602, 7.396], [10.297, 8.616, 9.573], [7.668, 3.641, 10.337], [7.614, 2.629, 11.59], [1.381, 7.929, 11.681], [8.33, 4.993, 8.098], [7.31, 4.896, 9.362], [1.016, 2.803, 9.082], [4.443, 8.876, 10.032], [7.83, 8.892, 10.663], [6.142, 2.776, 12.366], [10.016, 8.405, 7.986], [2.273, 7.023, 7.216], [2.165, 5.665, 6.318], [7.77, 7.381, 11.329], [5.89, 4.426, 8.682], [10.462, 2.546, 6.395], [2.137, 4.033, 8.387], [7.879, 7.685, 6.172], [2.504, 4.76, 12.436], [8.198, 4.75, 6.482], [9.816, 9.944, 7.486], [5.176, 10.099, 6.844], [4.969, 8.501, 7.066], [7.59, 0.715, 6.377], [4.553, 2.345, 12.349], [7.305, 6.277, 10.188], [8.616, 7.689, 7.61], [0.972, 4.366, 12.832], [10.224, 3.455, 13.449], [0.123, 7.532, 10.735], [2.608, 6.528, 8.741], [7.618, 1.049, 11.125], [9.007, 10.452, 6.16], [8.893, 3.042, 12.517], [2.714, 5.062, 10.858], [7.031, 10.238, 10.346], [2.195, 0.41, 11.912], [3.49, 7.952, 6.621], [2.88, 7.669, 12.251], [6.868, 7.3, 12.627], [0.591, 3.908, 10.096], [4.276, 1.035, 13.318], [8.546, 9.016, 5.409], [9.359, 7.189, 11.674], [6.987, 0.029, 8.761], [0.841, 7.789, 7.265], [8.214, 6.169, 5.639], [1.482, 3.083, 6.034], [3.942, 7.716, 11.025], [2.964, 0.026, 13.298], [6.249, 7.796, 6.328], [5.566, 3.624, 7.283], [1.712, 5.311, 9.628], [5.323, 2.536, 20.155], [1.869, 1.553, 9.533], [2.477, 4.132, 6.802], [10.492, 2.224, 7.978], [4.128, 1.832, 10.846], [5.524, 9.822, 10.825], [3.284, 9.966, 9.691], [2.914, 6.244, 13.065], [5.664, 2.043, 7.596], [4.088, 3.887, 6.655], [4.992, 8.235, 8.654], [2.898, 0.811, 10.505], [6.736, 4.058, 6.235], [0.409, 6.232, 9.849], [9.41, 3.754, 6.052], [3.99, 0.498, 22.252], [9.41, 0.413, 20.232], [2.577, 5.755, 22.737], [10.498, 5.674, 19.937], [2.795, 9.172, 20.683], [9.198, 2.256, 24.217], [9.2, 9.252, 24.218], [2.762, 5.877, 20.492], [1.462, 0.505, 22.452], [6.713, 4.006, 22.452], [1.14, 9.256, 24.264], [6.723, 5.821, 18.803], [10.494, 0.504, 23.844], [5.313, 5.767, 20.288], [8.706, 0.114, 18.335], [2.578, 9.255, 22.737], [8.076, 7.464, 18.582], [9.199, 5.756, 24.219], [10.783, 5.472, 16.996], [9.084, 4.036, 20.103], [8.466, 2.167, 20.657], [1.183, 0.258, 17.264], [8.03, 9.272, 20.522], [5.047, 4.502, 18.072], [4.175, 7.552, 20.114], [6.028, 2.543, 18.196], [9.241, 7.499, 22.26], [3.948, 9.253, 24.21], [9.242, 0.5, 22.261], [1.14, 2.256, 24.265], [1.537, 9.408, 19.081], [5.359, 9.222, 20.303], [1.562, 6.036, 18.552], [6.714, 0.507, 22.452], [3.988, 4.002, 22.254], [1.46, 4.005, 22.449], [5.241, 7.505, 23.839], [7.376, 3.873, 19.028], [7.83, 9.256, 22.745], [2.576, 2.256, 22.737], [10.833, 7.78, 18.443], [6.388, 2.255, 24.265], [8.019, 5.822, 20.547], [2.396, 4.033, 18.718], [10.565, 9.175, 20.473], [5.241, 0.504, 23.837], [10.494, 4.004, 23.843], [2.031, 1.933, 18.483], [9.652, 2.134, 16.358], [1.463, 7.504, 22.451], [6.715, 7.506, 22.454], [3.977, 4.112, 20.112], [5.241, 4.005, 23.838], [6.388, 5.755, 24.266], [2.815, 7.752, 18.579], [6.806, 9.177, 18.794], [7.1, 9.538, 16.646], [7.828, 2.256, 22.744], [3.946, 2.253, 24.208], [3.948, 5.756, 24.209], [1.141, 5.754, 24.264], [10.494, 7.504, 23.843], [2.869, 2.254, 20.521], [9.484, 7.461, 20.062], [3.99, 7.501, 22.252], [6.027, 0.58, 18.779], [0.688, 0.952, 19.624], [9.239, 4.003, 22.261], [7.829, 5.756, 22.746], [6.388, 9.257, 24.265], [4.462, 0.605, 20.207], [7.975, 5.122, 16.931], [3.497, 3.985, 16.694], [2.119, 0.184, 14.636], [4.552, 4.042, 15.273], [4.033, 7.811, 16.271], [0.725, 1.131, 15.606], [5.542, 7.545, 18.404], [9.538, 4.14, 16.711], [7.068, 1.955, 16.547], [6.706, 5.06, 14.296], [9.413, 7.553, 16.136], [8.272, 0.509, 16.566], [2.841, 5.75, 16.843], [6.535, 9.352, 13.741], [3.162, 0.244, 18.767], [9.617, 4.264, 14.723], [1.828, 2.717, 16.408], [0.413, 2.086, 13.92], [10.036, 3.421, 18.475], [9.671, 10.389, 15.376], [4.057, 2.308, 17.654]]}, "run_times": ["melt and quench of 2 cells with the learned potential PET-MAD, 64 runs (164 atoms): 2,117 to 5,622 s each on 4 vCPUs (AMD EPYC, Intel Xeon).", "r²SCAN relaxation, 128 runs (164 atoms): 115 to 777 s each on 16 vCPUs (AMD EPYC, Intel Xeon).", "HSE06 single point, 4 runs (164 atoms): 643 to 810 s each on 16 vCPUs (AMD EPYC)."]}